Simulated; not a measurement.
{"formula": "RbNa2Ge2Br7", "space_group": "Imm2", "property": "orbital make-up of the electronic states", "method": {"name": "r²SCAN+rVV10, with Löwdin's projections of the states", "program": "our DFT code", "known_error": "In our tests on 61 crystals, our DFT code and VASP agreed within 0.05 eV on a centre and 1 point on a share nine times in ten, but another choice of orbitals often changes a share by 10 to 60% of itself, and typically moves a centre by 0.1 eV, or by 0.3 for an early metal's d and 0.7 for a metal's p."}, "notes": ["Our DFT code projects the states on free atoms' orbitals, made orthogonal by Löwdin's method, and our own script averages over energy, so counts and shares are approximate.", "A shell's centre is the mean energy of the middle 80% of its filled states, over all its element's atoms, and its marks are the means around their 10% and 90% points. Its count includes its share of the bonds, so a formally empty shell has one too.", "Energies are from the valence-band top, and states are counted down to −17 eV. A shell may have gaps between its marks, so its centre is a mean and needn't be a level. Weight in a distant band can pull a mark far out, and the centre too.", "The shares of the highest filled and the lowest empty state are means over any states that are degenerate with them. Those within 0.3 eV can differ, since a flatter band nearby can outweigh that state.", "The rest of the states lies in shells that aren't named, such as most elements' outer s, or in no orbital, as between the atoms. Most metals' empty p shells aren't projected on, so their neighbours' counts and shares take in part of that weight.", "These states are calculated without spin–orbit coupling, which would split Br 4p and Rb 4p.", "The remaining notes are on the crystal's structure and ground state.", "The gap of a halide in r²SCAN+rVV10 is typically 25 to 35% too narrow, by our tests."], "structure": {"cell": {"a": 5.624, "b": 22.274, "c": 5.771}, "sites": [["Rb", "2a", 0, 0, 0], ["Na", "4d", 0, 0.2506, 0.5044], ["Ge", "4d", 0, 0.3802, 1.0165], ["Br", "2b", 0, 0.5, 0.9551], ["Br", "4d", 0, 0.1171, 0.4881], ["Br", "4d", 0, 0.2522, 1.005], ["Br", "4d", 0, 0.386, 0.4511]], "relaxed_in": "r²SCAN+rVV10", "starting_structure": "a calculated one from the Alexandria database"}, "values": {"filled_shells": {"Rb 4p": {"electrons_per_atom": 6.0, "centre_eV": -10.87, "lower_mark_eV": -10.9, "upper_mark_eV": -10.8}, "Ge 4s": {"electrons_per_atom": 1.9, "centre_eV": -6.82, "lower_mark_eV": -10.3, "upper_mark_eV": -1.0}, "Ge 4p": {"electrons_per_atom": 1.7, "centre_eV": null, "lower_mark_eV": null, "upper_mark_eV": -1.9}, "Br 4p": {"electrons_per_atom": 5.5, "centre_eV": -2.75, "lower_mark_eV": -4.4, "upper_mark_eV": -1.7}}, "shares_within_0.3_eV_of_the_valence_band_top_percent": {"Br 4p": 59, "Ge 4s": 30, "Ge 4p": 10, "the rest": 2}, "shares_within_0.3_eV_of_the_conduction_band_bottom_percent": {"Ge 4p": 82, "Br 4p": 7, "the rest": 11}, "shares_of_the_highest_filled_state_percent": {"Br 4p": 61, "Ge 4s": 32, "Ge 4p": 6, "the rest": 1}, "shares_of_the_lowest_empty_state_percent": {"Ge 4p": 85, "Br 4p": 3, "the rest": 11}}, "ground_state": {"method": "r²SCAN+rVV10", "program": "our DFT code", "energy_above_hull_meV_per_atom": 24, "magnetic_order": "none"}, "notes_on_the_results": {"notes": ["Part of Ge 4p lies far down, among the s bands, which pull its lower mark down to −14.6 eV, and can pull its centre too, which comes out at −4.92 eV, so neither is given as a value.", "The highest energy at which Rb 4p holds most of the states is −10.83 eV, and the next band begins 1.80 eV above that."]}, "run_times": {"this_property": ["Our DFT code, r²SCAN+rVV10 single point with density of states (12 atoms, 5×5×5 k-mesh, 10×10×10 k-mesh for the density of states): 67 s on 16 vCPUs (Intel Xeon)."]}}